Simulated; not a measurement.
{"formula": "RuAl2", "space_group": "Fddd", "property": "barrier to an atom's migration", "of": {"atom": "Al", "mechanism": "vacancy", "path": "the easiest"}, "method": {"name": "r²SCAN in a supercell, on paths from nudged elastic bands in the learned potential PET-MAD", "program": "The DFT code, with UPET 0.3.1 and ASE 3.30 for the paths", "known_error": "Neutral vacancies in crystals with a gap weren't tested against measurements, but plain r²SCAN missed 15 measured barriers of other vacancies by 0.12 eV on average."}, "notes": ["The barrier is the least energy, above the lowest form of one isolated vacancy, at which the hops that were found join into an endless path. The energy to make the vacancy, its binding to other defects, and zero-point motion are left out.", "The supercell has 48 atoms and repeats every 9.3 Å, with the crystal's lattice held. The supercell is neutral, but its vacancy may pass charge to the crystal's bands, and a real one may be charged.", "The potential's own values and the size corrections come from structures that the learned potential PET-MAD relaxed and DFT didn't. The potential was trained on r²SCAN.", "Each energy has its own size correction, for the strain between the defect and its periodic copies, which the potential finds in a cell of 288 atoms.", "For such a defect a potential can be much farther from DFT than for a simple ion in a salt.", "Fixed settings of the search for hops, unless a run says otherwise: BFGS relaxes the defect's forms to 0.015 eV/Å or for 150 steps, whichever comes first. A band starts with 5 to 9 images between its ends, and has springs of 1 eV/Å² and the improved tangent. FIRE moves it to 0.3 eV/Å or for 25 steps, and then, with its top image climbing and looser limits for the others, to 0.04 eV/Å or for 80 steps. A band that passes a resting place is split there. A top image that hasn't settled is then moved on its own, by BFGS. A hop is given up if its ends relax to other places, if over 0.12 eV/Å is left on its top image, or if an atom jumps over 2.2 Å between images. In a larger cell BFGS relaxes each form and saddle to 0.01 eV/Å or for 110 steps, with a saddle kept from moving along its band. Any band still running 120 minutes into the search is stopped, and so is any relaxation at 180 minutes.", "Fixed settings of DFT's correction of a hop: it takes up to 10 quasi-Newton steps, which start from the potential's force constants and move no atom over 0.2 Å. They end once the next is predicted to change the energy by under 0.02 eV, or 0.06 after the last that is allowed, and that change is added. A saddle whose first forces reach 0.15 eV/Å (rms) is also tested by a step off it, if any step is left.", "The remaining notes are on the crystal's structure and ground state.", "In an intermetallic compound, boride, carbide or silicide of a transition metal, the gap in r²SCAN can be too wide as well as too narrow."], "caution": "Some of these results are doubtful; see the notes after them.", "structure": {"origin_choice": 2, "cell": {"a": 4.707, "b": 7.979, "c": 8.783}, "sites": [["Ru", "8a", 0.125, 0.125, 0.125], ["Al", "16f", 0.125, 0.454, 0.125]], "relaxed_in": "r²SCAN", "starting_structure": "a calculated one from the Materials Project"}, "values": {"barrier_eV": 0.51, "path_crosses_the_crystal": "along a", "hops_calculated_in_DFT": [{"between": "two Al sites", "length_Å": 2.67, "direction": "in the ab plane", "saddle_above_the_lowest_form_eV": 0.51}, {"between": "two Al sites", "length_Å": 2.6, "saddle_above_the_lowest_form_eV": 0.61}], "neighbours_of_the_moving_atom": {"at_the_limiting_saddle": "3 Ru at 2.41 Å and 2 Al at 2.56 Å", "nearest_other_atom_there": "Ru at 3.14 Å", "nearest_Ru_there_had_they_not_moved": "2.26 to 2.32 Å", "nearest_Ru_when_it_is_on_its_lattice_site": "5 at 2.57 to 2.72 Å"}, "size_correction_in_the_barrier_eV": -0.01, "by_the_learned_potential_alone": {"barrier_eV": 0.44, "energies_along_the_limiting_hop_without_size_correction_eV": [0.0, 0.14, 0.34, 0.45, 0.36, 0.16, 0.0], "limiting_hop_bows_by_Å": 0.0}}, "ground_state": {"method": "r²SCAN", "program": "dft", "energy_above_hull_meV_per_atom": 0, "magnetic_order": "none"}, "notes_on_the_results": {"notes": ["The supercell's net moment is 0.1 μB with the vacancy at rest, and 0.0 at the saddle. Each was started from one pattern of spins, and other states of the spins or orbitals, which weren't searched, could shift the barrier.", "On the potential's vacancy and saddle, r²SCAN found forces of 0.14 eV/Å (rms). Relaxing them in r²SCAN moved atoms by up to 0.05 Å. That took 1 step for the vacancy and 1 step for the saddle.", "Joining hops into one network in all three directions takes 0.61 eV, by a calculation that rests partly on structures which only the potential relaxed.", "In the supercell the potential has 0.45 eV for the saddle that limits its own easiest path, and on the same structures, with no atom moved, a second potential, PET-OMat, has 0.42 eV.", "The search follows a limited number of forms and hops, and can miss a lower path. Of 4 candidate hops, 3 were followed to a saddle."]}, "run_times": {"this_property": ["The learned potential PET-MAD, relaxations and nudged elastic bands for a vacancy's hops (47 atoms, at least 3 paths, minima and saddles relaxed again with 287 atoms): 2.5 min on 16 vCPUs (Intel Xeon).", "The learned potential PET-MAD, finite-difference Hessian to precondition DFT's steps, 3 runs (47 atoms): 29 to 35 s each on 4 vCPUs (AMD EPYC), summing to 96 s.", "r²SCAN single point, 6 runs (47 atoms, 9 k-points, spin-polarised): 10 to 62 s each on 16 vCPUs, summing to 2.5 min.", "Together these used 86 vCPU-minutes."]}}